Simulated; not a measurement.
{"formula": "Cu3Ir4O12", "space_group": "Im-3", "property": "relaxed structure and formation energy", "method": {"name": "r²SCAN+U (U = 3 eV on Cu)", "program": "our DFT code", "known_error": "On oxides, oxysalts and halides of mono- and divalent Cu in our tests, each left out of the fit of its elements' energies, it missed measured formation enthalpies by 0.02 eV per atom on average. Its competing phases and elements may have used one too. Put on one zero, their energies agreed within 0.13 meV per atom in nine of ten, but about one magnetic run in fifty ended in another state."}, "notes": ["A learned potential took the relaxation's first steps, and DFT finished it. No distortion of lower symmetry was looked for, except any that an order of spins or orbitals brings, so the crystal may be unstable against one.", "The values with spin–orbit coupling rest on a further run, with no atom moved and the spins started along c. All the others leave it out. In our tests on six compounds, our DFT code and VASP differed by 0.01 eV per atom on average in the coupling's effect on the formation energy.", "The hull is built from a list of measured and predicted phases of these elements, in the same method. Most of those were relaxed by a learned potential and then loosely by DFT, which in a few left the potential's cell as it was.", "The energies of the metals with a U, and of O₂, F₂ and Cl₂, each have a shift that is fitted to measured formation enthalpies.", "The states at the Fermi level are averaged over about 0.1 eV.", "The formation energy is relative to Cu's fitted energy, fcc Ir and O₂'s fitted energy.", "Our list of phases has no other structure of this formula, so none was compared.", "The magnetic orders were compared without spin–orbit coupling, which is strong on Ir, and can change which is lowest.", "r²SCAN+U can choose the wrong magnetic order, or give one to a crystal that really has none."], "caution": "Some of these results are doubtful; see the notes after them.", "values": {"formation_energy_eV_per_atom": -0.867, "energy_above_hull_meV_per_atom": 62, "band_gap_eV": 0.0, "states_at_fermi_level_per_eV_per_atom": 0.42, "unenhanced_sommerfeld_coefficient_mJ_per_K2_per_mol_of_atoms": 0.99, "density_g_per_cm3": 9.41, "volume_Å3_per_atom": 10.7, "magnetic_order": "ferromagnetic", "kind_of_order_is_decided_in_this_method": false, "net_moment_μB_per_formula_unit": 8.19, "formation_energy_with_spin_orbit_eV_per_atom": -0.896, "band_gap_with_spin_orbit_eV": 0.0, "states_at_fermi_level_with_spin_orbit_per_eV_per_atom": 0.46, "dimensions_of_bonding": 3, "is_polar": false, "nearest_neighbours_Å": {"Cu–O": 1.93, "Ir–O": 1.98}, "neighbours": {"Cu": "8 O (4 at 1.93 and 4 at 2.73 Å) [CuO₄ square]", "Ir": "6 O at 1.98 Å [IrO₆ octahedron]", "O": "2 Cu at 1.93 and 2.73 Å and 2 Ir at 1.98 Å"}, "shortest_distances_of_other_pairs_Å": {"Cu–Ir": 3.21, "Cu–Cu": 3.7, "Ir–Ir": 3.7}, "lowest_mixture_of_other_formulas": [{"formula": "CuIr2O6", "space_group": "P4_2/mnm", "share_of_atoms": 0.474, "formation_energy_eV_per_atom": -0.901, "structure_is_by_analogy": true}, {"formula": "IrO2", "space_group": "P4_2/mnm", "share_of_atoms": 0.316, "formation_energy_eV_per_atom": -1.048, "structure_is_from": "the Materials Project"}, {"formula": "CuO", "space_group": "C2/c", "share_of_atoms": 0.21, "formation_energy_eV_per_atom": -0.813, "structure_is_from": "the Materials Project"}], "energy_above_that_mixture_meV_per_atom": 62}, "structure": {"cell": {"a": 7.408}, "sites": [["Cu", "6b", 0, 0.5, 0.5], ["Ir", "8c", 0.25, 0.25, 0.25], ["O", "24g", 0, 0.1822, 0.3135]], "relaxed_in": "r²SCAN+U (U = 3 eV on Cu)", "before_relaxation": {"source": "a calculated one from the Alexandria database", "space_group": "Im-3", "cell": {"a": 7.454}, "sites": [["Cu", "6b", 0, 0.5, 0.5], ["Ir", "8c", 0.25, 0.25, 0.25], ["O", "24g", 0, 0.1764, 0.3144]]}}, "notes_on_the_results": {"notes": ["Through its 8 O, Cu shares edges with 4 Cu and 8 Ir. Through its 6 O, Ir shares edges with 6 Cu, and corners with 6 Ir (Ir–O–Ir 139°).", "The magnetic order is undecided, since the lowest states are too close to rank with confidence.", "Occupations of the d shells' natural orbitals, out of 1 for each spin, with U = 3 eV on Cu: Cu, majority 1.00 × 2, 0.99 × 2, 0.98 and minority 1.00 × 2, 0.99, 0.98, 0.42.", "The electrons with a U may settle in several states, and this is the lowest that a search found in this cell.", "The crystal comes out as a metal with its U, which suits insulators: a U favours moments, and an order of charges or orbitals that would open a gap can be missed."]}, "run_times": {"relaxation_and_ground_state": ["The learned potential PET-MAD, first guess at the structure, which DFT may not use (19 atoms): 17 s on 4 vCPUs (AMD EPYC).", "Our DFT code, r²SCAN+U single point, 9 runs (19 atoms): from 5 s (3×3×3 k-mesh, spin-polarised, light settings) to 17 s (6×6×6 k-mesh, spin-polarised, light settings) on 4 vCPUs, summing to 1.7 min.", "Our DFT code, r²SCAN+U single point, 8 runs (spin-polarised): from 12 s (19 atoms, 5×5×5 k-mesh, light settings) to 2.6 min (38 atoms, 256 k-points) on 16 vCPUs, summing to 6.6 min.", "Our DFT code, r²SCAN+U search for the lowest filling of the orbitals, 2 runs (19 atoms, 3×3×3 k-mesh, spin-polarised, light settings): 11 to 39 s each on 4 vCPUs (Intel Xeon 6975P-C).", "Our DFT code, r²SCAN+U relaxation, 2 runs (spin-polarised): 20 s (19 atoms, 6×6×6 k-mesh, 6 steps) and 8.7 min (38 atoms, 96 k-points, 11 steps) on 16 vCPUs (AMD EPYC).", "Our DFT code, r²SCAN+U single point (19 atoms, 5×5×5 k-mesh, spin-polarised, light settings): 37 s on 16 vCPUs (AMD EPYC).", "Our DFT code, r²SCAN+U single point with band energies (19 atoms, 8×8×8 k-mesh, bands at 64 k-points, spin-polarised): 3 s on one H100 GPU.", "Our DFT code, r²SCAN+U single point with band energies (19 atoms, 8×8×8 k-mesh, bands at 2 k-points, spin-polarised): 9 s on 16 vCPUs (AMD EPYC).", "Our DFT code, r²SCAN+U single point with density of states (19 atoms, 5×5×5 k-mesh, 10×10×10 k-mesh for the density of states, spin-polarised): 45 s on 4 vCPUs (Intel Xeon Platinum 8375C).", "Our DFT code, r²SCAN+U+SOC single point with density of states (19 atoms, 5×5×5 k-mesh, 10×10×10 k-mesh for the density of states): 5.8 min on 16 vCPUs (AMD EPYC).", "Together these used 6.2 vCPU-hours and 3 s of an H100."]}}